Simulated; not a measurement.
{"formula": "Ba4Cu3Au", "space_group": "Pmm2", "property": "optical response and colour of a metal", "method": {"name": "r²SCAN", "program": "dft", "known_error": "In our tests on 21 metals, its reflectance near 633 nm missed the measured one by 4 percentage points in the median, but by 19 to 28 in copper, TiN and AuAl₂, and in an earlier test by 38 in VN."}, "notes": ["The spectrum is that of independent particles, without local fields or spin–orbit coupling. The free electrons' damping isn't calculated, but taken as 0.1 eV. The transitions between bands are smeared by 0.1 eV, and their lifetimes, which would smooth peaks and dips, are left out.", "A reflectance is a flat surface's at normal incidence, and the colour is that of its mirror reflection in daylight. They and ε are means over polarisations. The film is free-standing and has that mean ε, and the sunlight is AM1.5G. The sphere is far smaller than the wavelength, and a value for a range is a mean over photon energy.", "r²SCAN puts the filled d bands of Cu too high, so any transitions from them begin too low, in a true metal by some tenths of an eV.", "The lowest plasmon is taken as the first energy at which ε₁ rises through zero with an ε₂ under 2, or under 5 if that zero is sharp. The strongest peak of energy loss can lie far higher."], "structure": {"cell": {"a": 4.546, "b": 4.555, "c": 12.94}, "sites": [["Ba", "1a", 0, 0, 0], ["Ba", "1b", 0, 0.5, 0.4978], ["Ba", "1c", 0.5, 0, 0.7293], ["Ba", "1d", 0.5, 0.5, 0.2296], ["Cu", "1a", 0, 0, 0.3208], ["Cu", "1b", 0, 0.5, 0.8104], ["Cu", "1c", 0.5, 0, 0.4067], ["Au", "1d", 0.5, 0.5, 0.9218]], "relaxed_in": "r²SCAN", "starting_structure": "a calculated one from the Alexandria database"}, "values": {"unscreened_plasma_energy_of_free_electrons_eV": 3.13, "least_unscreened_plasma_energy_over_polarisations_eV": 2.51, "polarisation_of_plasmon_and_onset": "along a", "lowest_plasmon_eV": 6.81, "interband_onset_eV": null, "reflectance_percent": {"450 nm": 41, "550 nm": 53, "633 nm": 56, "650 nm": 57}, "permittivity_at_633_nm": {"ε1": -5.9, "ε2": 11}, "interband_ε2": {"0.5 eV": 30, "0.75 eV": 33, "1 eV": 28, "1.25 eV": 20, "1.5 eV": 17, "2 eV": 10, "3 eV": 6.7, "5 eV": 3.0}, "plasmonic_quality_−ε1/ε2_at_633_nm": 0.54, "colour_CIELAB": {"L*": 78, "a*": 0, "b*": 12, "C*": 12}, "sunlight_absorbed_by_an_opaque_piece_percent": 43, "daylight_through_a_10_nm_film_percent": 45, "width_of_hyperbolic_range_eV": 0.0, "absorption_of_a_small_sphere_in_water_um2_per_um3": {"400 to 700 nm": 32, "700 to 1350 nm": 7.6}, "mean_interband_ε2_from_800_to_2500_nm": 26}, "ground_state": {"method": "r²SCAN", "program": "dft", "energy_above_hull_meV_per_atom": 50, "magnetic_order": "none"}, "notes_on_the_results": {"notes": ["The free electrons' plasma energy is 3.13 eV (3.6 along a, 3.2 along b and 2.5 along c). The plasmon is given for light polarised along a, where the crystal conducts best. With the transitions between bands, the lowest plasmon lies at 6.81 eV, where that polarisation's ε₁ rises through zero and ε₂, with the free electrons' part, is 1.4. By axis, the lowest plasmons are: 6.81 eV along a, none under 8 eV (a zero at 2.75 eV is too damped) along b and 7.37 eV (a zero at 2.60 eV is too damped) along c.", "For light polarised along a, the ε₂ of the transitions between bands is already over 1 at 0.3 eV, the lowest energy that is looked at, so no onset is given. A clear window, in which it stays under 1 just above the plasmon, is looked for only where the plasmon lies under 5 eV.", "At 633 nm, by axis, ε is −8.7 + 15i along a, −5.8 + 9.7i along b and −3.1 + 8.1i along c. Depending on the polarisation, it reflects 63% along a, 58% along b and 49% along c, a contrast of 14 points.", "Between 0.5 and 5 eV, a small sphere of it in water absorbs with its most prominent peak at 4.16 eV, where its cross-section for each volume is 109 μm² per μm³ and ε is −2.4 + 2.4i for the polarisation that absorbs most. The sphere's plasmon needs ε₁ near −3.5 and a small ε₂.", "From 6.82 eV to 8 eV, the highest that is looked at, ε₁ is negative for one polarisation and positive for another, and that is the widest of several such stretches. But to count as hyperbolic it has to be larger in size than ε₂ in both, and no such range is 0.05 eV wide. Within that stretch it comes nearest at 7.42 eV, where ε is 0.17 + 1.4i along a, −0.20 + 1.5i along b and 0.03 + 1.3i along c."]}, "run_times": {"this_property": ["r²SCAN single point with independent-particle optics (8 atoms, 240 k-points, 120-point k-mesh for the optics, 152 bands, k·p interpolation between the k-points): 1.9 min on 4 vCPUs (AMD EPYC)."]}}